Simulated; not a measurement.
{"material": "amorphous Hf₄₅Si₃₂Al₂₃ oxide", "family": "amorphous high-κ oxides", "design": {"base": "Hf", "second": "Al", "second_percent": 23, "third": "Si", "third_percent": 32, "fourth": null, "fourth_percent": 0, "nitrogen": 0}, "nominal_atomic_percent": {"Al": 7.97, "Hf": 15.6, "O": 65.34, "Si": 11.09}, "method": "The learned potential PET-MAD-S 1.6 cooled 6 melts of about 100 atoms (starting temperature 4000 to 4500 K) at 89 to 99 K/ps, with its pressure corrected to DFT's, to 45% of their starting temperature, and then to 300 K in a few ps. r²SCAN+rVV10 then relaxed each glass's atoms and volume at 0 K. Springs kept the hot anions from pairing. So fast a quench leaves more disorder than a real glass has, and the composition may really crystallise or unmix. VASP then calculated the cells in r²SCAN+rVV10 at one k-point, without spin. A cell counts as relaxed if no force is over 0.15 eV/Å. A learned potential proposes how the ions follow a strain or a field, and directions in which it slides are pinned. That can leave one cell's modulus a fifth too high. The moduli are Voigt's averages, an upper bound. Neighbours are counted within 1.32 times the cation's usual distance to its three nearest anions, and their means are over the cations. The mean bond length averages each kind of bond's median. The formation energy is from the elements' crystals and molecules, whose runs had their own cutoff and k-meshes, with no correction. The electrons' responses are plain r²SCAN's. The spectrum is of independent electrons on a finer mesh, with the empty bands raised by HSE06's shift. Tauc's line is fitted where α is 30,000 to 200,000 per cm, and no gap is given where it ends well below the cells' lowest transitions. The index is at 633 nm, from ε∞ in a finite field, with that spectrum's dispersion.", "check_against_measurements": {"summary": "Against measurements on dense films and bulk glasses of oxides and oxynitrides, this method's mean error, and its root-mean-square error in a change, were: density 1% low and 5% (45 cases); Young's modulus 18% low and 21% (29 cases); index 1% high and 3% (34 cases); dielectric constant κ 3% low and 37% (76 cases); Tauc gap 13% low and 23% (31 cases, and 1 with no value). Over amorphous materials of all sorts, they were 1% high and 2% for 50 bond lengths, and 1% high and 13% for 53 coordination numbers. No formation energy or thermal conductivity was compared.", "properties": {"density": {"bar": "met", "least_change_taken_as_resolved": "12%"}, "Young's modulus": {"bar": "missed, with an error in a change of 21% (23% among films), against a bar of 11% and 64% for predicting no change", "least_change_taken_as_resolved": "26%"}, "refractive index": {"bar": "missed, with an error in a change of 4.1% among films, against a bar of 3.5% and 19% for predicting no change", "least_change_taken_as_resolved": "7%"}, "dielectric constant κ": {"bar": "missed, with an error in a change of 37% (45% among films), against a bar of 15% and 90% for predicting no change", "least_change_taken_as_resolved": "57%"}, "Tauc gap": {"bar": "missed, with an error in a change of 23%, against a bar of 9% and 39% for predicting no change", "least_change_taken_as_resolved": "26%"}, "mean bond length": {"bar": "missed, with an error in a change of 2.7% among films, against a bar of 2% and 22% for predicting no change", "least_change_taken_as_resolved": "4%"}, "mean coordination number": {"bar": "missed, with an error in a change of 13% (15% among films), against a bar of 10% and 69% for predicting no change", "least_change_taken_as_resolved": "17%"}}}, "density_g_per_cm3": {"mean": 5.701, "standard_error": 0.097, "cells": 6}, "youngs_modulus_gpa": {"mean": 108.291, "standard_error": 8.232, "cells": 6}, "refractive_index": {"mean": 1.808, "standard_error": 0.011, "cells": 4}, "static_dielectric_constant": {"mean": 10.483, "standard_error": 0.17, "cells": 4}, "tauc_gap_ev": {"mean": 6.023, "standard_error": 0.032, "cells": 4}, "mean_coordination": {"mean": 5.13, "standard_error": 0.057, "cells": 6}, "mean_bond_length_angstrom": {"mean": 1.922, "standard_error": 0.005, "cells": 6}, "formation_energy_ev_per_atom": {"mean": -3.327, "standard_error": 0.009, "cells": 6}, "reuss_lower_bound_on_youngs_modulus_gpa": 94.402, "neighbours": {"Al": {"O": {"number": 4.562, "median_distance_angstrom": 1.803}}, "Hf": {"O": {"number": 6.204, "median_distance_angstrom": 2.1}}, "O": {"Al": {"number": 0.562, "median_distance_angstrom": 1.803}, "Hf": {"number": 1.479, "median_distance_angstrom": 2.1}, "Si": {"number": 0.682, "median_distance_angstrom": 1.632}}, "Si": {"O": {"number": 4.03, "median_distance_angstrom": 1.632}}}, "spectrum": {"note": "Near and below the gap it includes the defect states that so fast a quench leaves.", "photon_energy_ev": [5.0, 5.5, 6.0, 6.5, 7.0, 7.5, 8.0, 8.5, 9.0], "epsilon_2": [0.0, 0.004, 0.039, 0.243, 0.859, 1.773, 2.646, 3.085, 3.164]}, "notes_on_the_results": {"remarks": ["HSE06's highest filled and lowest empty levels at Γ, which may be a defect's, lie 5.20, 5.86, 5.84, 5.27 eV apart in the cells. It puts the six levels on each side of the gap 1.17 eV further apart, on average, than r²SCAN does.", "Tauc's line is fitted to the cells' mean r²SCAN spectrum of independent electrons, raised by that much, where α is 30,000 to 200,000 cm⁻¹. α first reaches 10,000 cm⁻¹ at 6.15 eV and 100,000 cm⁻¹ at 6.90 eV.", "The cells' own indices are 1.819, 1.781, 1.832, 1.800, and those cells' mean density is 5.785 g/cm³."]}, "run_times": ["melt and quench on the learned potential PET-MAD-S 1.6 (with VASP's single points, to correct its pressure), 6 runs (98 to 101 atoms): 3,111 to 9,680 s each on 4 vCPUs (AMD EPYC, Intel Xeon).", "r²SCAN+rVV10 relaxation in VASP, 6 runs (98 to 101 atoms): 204 to 615 s each on 16 vCPUs (AMD EPYC, Intel Xeon).", "r²SCAN response to a field in VASP, 4 runs (98 to 101 atoms): 1,022 to 1,532 s each on 16 vCPUs (AMD EPYC, Intel Xeon).", "r²SCAN+rVV10 force constants in VASP, 4 runs (98 to 101 atoms): 485 to 759 s each on 16 vCPUs (AMD EPYC, Intel Xeon).", "r²SCAN+rVV10 elastic constants in VASP, 6 runs (98 to 101 atoms): 823 to 1,363 s each on 16 vCPUs (AMD EPYC, Intel Xeon).", "HSE06 levels in VASP, 4 runs (98 to 101 atoms): 145 to 221 s each on 16 vCPUs (AMD EPYC, Intel Xeon).", "r²SCAN optical spectrum in VASP, 4 runs (98 to 101 atoms): 382 to 922 s each on 16 vCPUs (AMD EPYC, Intel Xeon)."]}